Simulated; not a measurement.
{"formula": "MnCr2Se4", "space_group": "Fd-3m", "property": "magnetocrystalline anisotropy and orbital moments", "method": {"name": "r²SCAN with spin–orbit coupling, by second variation with a local stand-in for r²SCAN's exchange–correlation kernel in the spins' response", "program": "dft", "known_error": "We haven't tested its orbital moments against measurements."}, "notes": ["The crystal and its order are cubic, so to second order in the coupling no direction is favoured. The fourth-order constant that is left isn't calculated.", "Orbital moments are means over a site's atoms, within atomic spheres, in second variation, and positive where parallel to the atom's spin.", "The finest k-mesh has 64 points, with 167 empty bands and a smearing of 0.05 eV.", "The remaining notes are on the crystal's structure and ground state.", "r²SCAN can choose the wrong magnetic order, or give one to a crystal that really has none."], "caution": "The crystal's structure or ground state is in some doubt; see the notes after the results.", "structure": {"origin_choice": 2, "cell": {"a": 10.66}, "sites": [["Mn", "8a", 0.125, 0.125, 0.125], ["Cr", "16d", 0.5, 0.5, 0.5], ["Se", "32e", 0.2608, 0.2608, 0.2608]], "relaxed_in": "r²SCAN", "starting_structure": "a calculated one from the Alexandria database"}, "values": {"anisotropy_constant_MJ_per_m3": null, "spin_magnetisation_T": 0.85, "orbital_moments_μB": {"spins along a": {"Mn": 0.008, "Cr": -0.004, "Se": 0.003}}}, "ground_state": {"method": "r²SCAN", "program": "dft", "energy_above_hull_meV_per_atom": 0, "magnetic_order": "ferromagnetic"}, "notes_on_the_results": {"notes": ["Spin–orbit coupling is added to the collinear state by second variation. In r²SCAN the spin moments within atomic spheres are Mn 4.24, Cr 3.05, Se −0.09 μB. Without spin–orbit coupling, and on a rough k-mesh, the gap is about 0.6 eV.", "The remaining notes are on the crystal's structure and ground state.", "The gap depends on the magnetic order: on the k-points of the final runs in r²SCAN, an order with opposed spins at +12.5 meV per Mn or Cr atom has a gap about 0.5 eV wider than the given order's.", "Without a U, the gap in r²SCAN of a compound with moments on an open d shell can be several times too narrow."]}, "run_times": {"this_property": ["r²SCAN single point with force-theorem magnetic anisotropy (14 atoms, 4×4×4 k-mesh, spin-polarised): 58 s on 4 vCPUs (AMD EPYC)."]}}